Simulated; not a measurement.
{"formula": "ZnTeO4", "space_group": "P2/c", "property": "Bader charges", "method": {"name": "r²SCAN, with Bader's analysis of the density", "program": "our DFT code", "known_error": "In our tests on over 100 crystals, our DFT code's and VASP's mean charges of an element differed by 0.01 e in the median, and by about 0.3 e at most, in perchlorates, where our DFT code's match a calculation with all the electrons."}, "notes": ["A Bader charge is not an oxidation state: in a salt it's usually smaller, and in an alloy it also counts how the atoms share the space.", "Our own script averages the atoms' charges, and gives any maximum of the density on a bond between two like atoms of a non-metal or metalloid to those atoms.", "The values leave out spin–orbit coupling.", "The remaining notes are on the crystal's structure and ground state.", "The gap of an oxide of Zn, Cd, In or tetravalent Sn in r²SCAN is often half the real one."], "values": {"mean_charges_e": {"Zn": 1.46, "Te": 3.4, "O": -1.21}, "mean_basin_volumes_Å3": {"Zn": 8.7, "Te": 8.8, "O": 12.4}}, "structure": {"cell": {"a": 4.702, "b": 5.661, "c": 5.042, "beta": 94.15}, "sites": [["Zn", "2e", 0, 0.1541, 0.25], ["Te", "2f", 0.5, 0.6639, 0.25], ["O", "4g", 0.2406, 0.1236, 0.5921], ["O", "4g", 0.2817, 0.3962, 0.0624]], "relaxed_in": "r²SCAN", "starting_structure": "a calculated one, made by putting other elements into a structure from the Materials Project or the Crystallography Open Database and relaxing it with the learned potential PET-OMat"}, "ground_state": {"method": "r²SCAN", "program": "our DFT code", "energy_above_hull_meV_per_atom": 0, "magnetic_order": "none"}, "run_times": {"this_property": ["Our DFT code, r²SCAN single point with Bader charges (12 atoms, 300 k-points): 23 s on 4 vCPUs (AMD EPYC)."]}}